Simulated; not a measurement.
{"series": "Core levels of the products of the adsorption of AlMe2Cl on amorphous SiO₂", "what_changes": "how the surface is ended", "about": "These values are gathered from the members' own records, and the series may have further members that aren't given here. A pair of members is compared in the methods that have both. The methods disagree on it if two put it in opposite orders, each by more than any stated margin, and it's otherwise too close to tell if one is within that margin. Signs are counted likewise. A percentage is null where the mean size is within the margin. Agreement between methods doesn't show that they're right.", "quantities": [{"quantity": "Al 2p3/2 binding energy from the clean face's vacuum level, in eV", "methods_and_checks": ["Plane-wave PAW DFT in VASP 6.6.1, as the difference of total energies with and without a core hole, corrected on a surface for the hole's periodic images. Each functional takes the same structure, which r²SCAN+rVV10 in our DFT code relaxed, mostly from a learned potential's proposal. Each element's binding energies are tied to one measured line, so the functionals' agreement on their size shows little, and it's their changes between members that test them. The runs have a frozen core, and on our test molecules r²SCAN's 2p shifts of Al, Si, P and S were on average 6 to 7% larger than all-electron PySCF's, by up to 0.6 eV, and some metals' were off by as large a share or more. A small shift whose initial- and final-state parts nearly cancel can be off by a larger one. A member with unlike atoms of an element gives the sort that its note names. Unless the quantity names an element, that atom can be of another element from one member to the next, as the one that binds comes first. Outside metals each face has its own zero, its vacuum level, so a change of binding energy between faces includes that of their potentials, and spectra wouldn't show it as it stands. Members can differ in their site and coverage, and their own records have the known errors."], "members": [{"member": "amorphous SiO₂ with 4.1 F per nm²", "note": "2p3/2 of Al in CH3AlCl, bonded to C and Cl, and to 2 O of the surface; its sort is unchecked against measurements", "r²SCAN": 80.41, "HSE06": 80.4, "PBEsol": 80.22}, {"member": "dried amorphous SiO₂, with strained, exposed Si and 1.4 free OH per nm²", "note": "2p3/2 of Al in CH3AlCl, bonded to C and Cl, and to O of the surface; its sort is unchecked against measurements", "r²SCAN": 80.89, "HSE06": 80.91, "PBEsol": 80.72}], "agreement": {"margin": 0.1, "all methods": {"on_each_member's_sign": {"agree": 2, "disagree": 0}, "on_each_pair's_order": {"agree": 1, "disagree": 0}}, "HSE06 against r²SCAN": {"on_each_member's_sign": {"agree": 2, "disagree": 0}, "on_each_pair's_order": {"agree": 1, "disagree": 0}, "mean_difference": 0.005, "mean_absolute_difference_as_percent_of_the_mean_size": 0.0, "mean_absolute_difference_in_changes_between_members_as_percent_of_their_mean_size": 6.2}, "PBEsol against r²SCAN": {"on_each_member's_sign": {"agree": 2, "disagree": 0}, "on_each_pair's_order": {"agree": 1, "disagree": 0}, "mean_difference": -0.18, "mean_absolute_difference_as_percent_of_the_mean_size": 0.2, "mean_absolute_difference_in_changes_between_members_as_percent_of_their_mean_size": 4.2}}}, {"quantity": "shift from free AlMe2Cl's Al bonded to 2 C and Cl, in eV", "methods_and_checks": ["Plane-wave PAW DFT in VASP 6.6.1, as the difference of total energies with and without a core hole, corrected on a surface for the hole's periodic images. Each functional takes the same structure, which r²SCAN+rVV10 in our DFT code relaxed, mostly from a learned potential's proposal. Each element's binding energies are tied to one measured line, so the functionals' agreement on their size shows little, and it's their changes between members that test them. The runs have a frozen core, and on our test molecules r²SCAN's 2p shifts of Al, Si, P and S were on average 6 to 7% larger than all-electron PySCF's, by up to 0.6 eV, and some metals' were off by as large a share or more. A small shift whose initial- and final-state parts nearly cancel can be off by a larger one. A member with unlike atoms of an element gives the sort that its note names. Unless the quantity names an element, that atom can be of another element from one member to the next, as the one that binds comes first. Outside metals each face has its own zero, its vacuum level, so a change of binding energy between faces includes that of their potentials, and spectra wouldn't show it as it stands. Members can differ in their site and coverage, and their own records have the known errors."], "members": [{"member": "amorphous SiO₂ with 4.1 F per nm²", "note": "2p3/2 of Al in CH3AlCl, bonded to C and Cl, and to 2 O of the surface; counted from free AlMe2Cl's Al bonded to 2 C and Cl; its sort is unchecked against measurements", "r²SCAN": -0.04, "HSE06": -0.03, "PBEsol": -0.15}, {"member": "dried amorphous SiO₂, with strained, exposed Si and 1.4 free OH per nm²", "note": "2p3/2 of Al in CH3AlCl, bonded to C and Cl, and to O of the surface; counted from free AlMe2Cl's Al bonded to 2 C and Cl; its sort is unchecked against measurements", "r²SCAN": 0.44, "HSE06": 0.47, "PBEsol": 0.35}], "agreement": {"margin": 0.1, "all methods": {"on_each_member's_sign": {"agree": 1, "disagree": 0, "too_close_to_tell": 1}, "on_each_pair's_order": {"agree": 1, "disagree": 0}}, "HSE06 against r²SCAN": {"on_each_member's_sign": {"agree": 1, "disagree": 0, "too_close_to_tell": 1}, "on_each_pair's_order": {"agree": 1, "disagree": 0}, "mean_difference": 0.02, "mean_absolute_difference_as_percent_of_the_mean_size": 8.3, "mean_absolute_difference_in_changes_between_members_as_percent_of_their_mean_size": 4.2}, "PBEsol against r²SCAN": {"on_each_member's_sign": {"agree": 1, "disagree": 0, "too_close_to_tell": 1}, "on_each_pair's_order": {"agree": 1, "disagree": 0}, "mean_difference": -0.1, "mean_absolute_difference_as_percent_of_the_mean_size": 41.7, "mean_absolute_difference_in_changes_between_members_as_percent_of_their_mean_size": 4.2}}}, {"quantity": "C 1s binding energy from the clean face's vacuum level, in eV", "methods_and_checks": ["Plane-wave PAW DFT in VASP 6.6.1, as the difference of total energies with and without a core hole, corrected on a surface for the hole's periodic images. Each functional takes the same structure, which r²SCAN+rVV10 in our DFT code relaxed, mostly from a learned potential's proposal. Each element's binding energies are tied to one measured line, so the functionals' agreement on their size shows little, and it's their changes between members that test them. The runs have a frozen core, and on our test molecules r²SCAN's 2p shifts of Al, Si, P and S were on average 6 to 7% larger than all-electron PySCF's, by up to 0.6 eV, and some metals' were off by as large a share or more. A small shift whose initial- and final-state parts nearly cancel can be off by a larger one. A member with unlike atoms of an element gives the sort that its note names. Unless the quantity names an element, that atom can be of another element from one member to the next, as the one that binds comes first. Outside metals each face has its own zero, its vacuum level, so a change of binding energy between faces includes that of their potentials, and spectra wouldn't show it as it stands. Members can differ in their site and coverage, and their own records have the known errors."], "members": [{"member": "amorphous SiO₂ with 4.1 F per nm²", "note": "1s of C in CH3, bonded to 3 H, and to Si of the surface; its sort is unchecked against measurements", "r²SCAN": 290.53, "HSE06": 290.59, "PBEsol": 290.55}, {"member": "dried amorphous SiO₂, with strained, exposed Si and 1.4 free OH per nm²", "note": "1s of C in CH3, bonded to 3 H, and to Si of the surface; its sort is unchecked against measurements", "r²SCAN": 290.52, "HSE06": 290.57, "PBEsol": 290.54}], "agreement": {"margin": 0.1, "all methods": {"on_each_member's_sign": {"agree": 2, "disagree": 0}, "on_each_pair's_order": {"agree": 0, "disagree": 0, "too_close_to_tell": 1}}, "HSE06 against r²SCAN": {"on_each_member's_sign": {"agree": 2, "disagree": 0}, "on_each_pair's_order": {"agree": 0, "disagree": 0, "too_close_to_tell": 1}, "mean_difference": 0.055, "mean_absolute_difference_as_percent_of_the_mean_size": 0.0, "mean_absolute_difference_in_changes_between_members_as_percent_of_their_mean_size": null}, "PBEsol against r²SCAN": {"on_each_member's_sign": {"agree": 2, "disagree": 0}, "on_each_pair's_order": {"agree": 0, "disagree": 0, "too_close_to_tell": 1}, "mean_difference": 0.02, "mean_absolute_difference_as_percent_of_the_mean_size": 0.0, "mean_absolute_difference_in_changes_between_members_as_percent_of_their_mean_size": null}}}, {"quantity": "shift from free AlMe2Cl's C bonded to 3 H and Al, in eV", "methods_and_checks": ["Plane-wave PAW DFT in VASP 6.6.1, as the difference of total energies with and without a core hole, corrected on a surface for the hole's periodic images. Each functional takes the same structure, which r²SCAN+rVV10 in our DFT code relaxed, mostly from a learned potential's proposal. Each element's binding energies are tied to one measured line, so the functionals' agreement on their size shows little, and it's their changes between members that test them. The runs have a frozen core, and on our test molecules r²SCAN's 2p shifts of Al, Si, P and S were on average 6 to 7% larger than all-electron PySCF's, by up to 0.6 eV, and some metals' were off by as large a share or more. A small shift whose initial- and final-state parts nearly cancel can be off by a larger one. A member with unlike atoms of an element gives the sort that its note names. Unless the quantity names an element, that atom can be of another element from one member to the next, as the one that binds comes first. Outside metals each face has its own zero, its vacuum level, so a change of binding energy between faces includes that of their potentials, and spectra wouldn't show it as it stands. Members can differ in their site and coverage, and their own records have the known errors."], "members": [{"member": "amorphous SiO₂ with 4.1 F per nm²", "note": "1s of C in CH3, bonded to 3 H, and to Si of the surface; counted from free AlMe2Cl's C bonded to 3 H and Al; its sort is unchecked against measurements", "r²SCAN": 0.62, "HSE06": 0.65, "PBEsol": 0.55}, {"member": "dried amorphous SiO₂, with strained, exposed Si and 1.4 free OH per nm²", "note": "1s of C in CH3, bonded to 3 H, and to Si of the surface; counted from free AlMe2Cl's C bonded to 3 H and Al; its sort is unchecked against measurements", "r²SCAN": 0.61, "HSE06": 0.63, "PBEsol": 0.55}], "agreement": {"margin": 0.1, "all methods": {"on_each_member's_sign": {"agree": 2, "disagree": 0}, "on_each_pair's_order": {"agree": 0, "disagree": 0, "too_close_to_tell": 1}}, "HSE06 against r²SCAN": {"on_each_member's_sign": {"agree": 2, "disagree": 0}, "on_each_pair's_order": {"agree": 0, "disagree": 0, "too_close_to_tell": 1}, "mean_difference": 0.025, "mean_absolute_difference_as_percent_of_the_mean_size": 4.1, "mean_absolute_difference_in_changes_between_members_as_percent_of_their_mean_size": null}, "PBEsol against r²SCAN": {"on_each_member's_sign": {"agree": 2, "disagree": 0}, "on_each_pair's_order": {"agree": 0, "disagree": 0, "too_close_to_tell": 1}, "mean_difference": -0.065, "mean_absolute_difference_as_percent_of_the_mean_size": 10.6, "mean_absolute_difference_in_changes_between_members_as_percent_of_their_mean_size": null}}}, {"quantity": "Cl 2p3/2 binding energy from the clean face's vacuum level, in eV", "methods_and_checks": ["Plane-wave PAW DFT in VASP 6.6.1, as the difference of total energies with and without a core hole, corrected on a surface for the hole's periodic images. Each functional takes the same structure, which r²SCAN+rVV10 in our DFT code relaxed, mostly from a learned potential's proposal. Each element's binding energies are tied to one measured line, so the functionals' agreement on their size shows little, and it's their changes between members that test them. The runs have a frozen core, and on our test molecules r²SCAN's 2p shifts of Al, Si, P and S were on average 6 to 7% larger than all-electron PySCF's, by up to 0.6 eV, and some metals' were off by as large a share or more. A small shift whose initial- and final-state parts nearly cancel can be off by a larger one. A member with unlike atoms of an element gives the sort that its note names. Unless the quantity names an element, that atom can be of another element from one member to the next, as the one that binds comes first. Outside metals each face has its own zero, its vacuum level, so a change of binding energy between faces includes that of their potentials, and spectra wouldn't show it as it stands. Members can differ in their site and coverage, and their own records have the known errors."], "members": [{"member": "amorphous SiO₂ with 4.1 F per nm²", "note": "2p3/2 of Cl in CH3AlCl, bonded to Al; its sort is unchecked against measurements", "r²SCAN": 204.87, "HSE06": 204.87, "PBEsol": 204.87}, {"member": "dried amorphous SiO₂, with strained, exposed Si and 1.4 free OH per nm²", "note": "2p3/2 of Cl in CH3AlCl, bonded to Al; its sort is unchecked against measurements", "r²SCAN": 205.6, "HSE06": 205.58, "PBEsol": 205.58}], "agreement": {"margin": 0.1, "all methods": {"on_each_member's_sign": {"agree": 2, "disagree": 0}, "on_each_pair's_order": {"agree": 1, "disagree": 0}}, "HSE06 against r²SCAN": {"on_each_member's_sign": {"agree": 2, "disagree": 0}, "on_each_pair's_order": {"agree": 1, "disagree": 0}, "mean_difference": -0.01, "mean_absolute_difference_as_percent_of_the_mean_size": 0.0, "mean_absolute_difference_in_changes_between_members_as_percent_of_their_mean_size": 2.7}, "PBEsol against r²SCAN": {"on_each_member's_sign": {"agree": 2, "disagree": 0}, "on_each_pair's_order": {"agree": 1, "disagree": 0}, "mean_difference": -0.01, "mean_absolute_difference_as_percent_of_the_mean_size": 0.0, "mean_absolute_difference_in_changes_between_members_as_percent_of_their_mean_size": 2.7}}}, {"quantity": "shift from free AlMe2Cl's Cl bonded to Al, in eV", "methods_and_checks": ["Plane-wave PAW DFT in VASP 6.6.1, as the difference of total energies with and without a core hole, corrected on a surface for the hole's periodic images. Each functional takes the same structure, which r²SCAN+rVV10 in our DFT code relaxed, mostly from a learned potential's proposal. Each element's binding energies are tied to one measured line, so the functionals' agreement on their size shows little, and it's their changes between members that test them. The runs have a frozen core, and on our test molecules r²SCAN's 2p shifts of Al, Si, P and S were on average 6 to 7% larger than all-electron PySCF's, by up to 0.6 eV, and some metals' were off by as large a share or more. A small shift whose initial- and final-state parts nearly cancel can be off by a larger one. A member with unlike atoms of an element gives the sort that its note names. Unless the quantity names an element, that atom can be of another element from one member to the next, as the one that binds comes first. Outside metals each face has its own zero, its vacuum level, so a change of binding energy between faces includes that of their potentials, and spectra wouldn't show it as it stands. Members can differ in their site and coverage, and their own records have the known errors."], "members": [{"member": "amorphous SiO₂ with 4.1 F per nm²", "note": "2p3/2 of Cl in CH3AlCl, bonded to Al; counted from free AlMe2Cl's Cl bonded to Al; its sort is unchecked against measurements", "r²SCAN": -0.48, "HSE06": -0.46, "PBEsol": -0.5}, {"member": "dried amorphous SiO₂, with strained, exposed Si and 1.4 free OH per nm²", "note": "2p3/2 of Cl in CH3AlCl, bonded to Al; counted from free AlMe2Cl's Cl bonded to Al; its sort is unchecked against measurements", "r²SCAN": 0.25, "HSE06": 0.26, "PBEsol": 0.21}], "agreement": {"margin": 0.1, "all methods": {"on_each_member's_sign": {"agree": 2, "disagree": 0}, "on_each_pair's_order": {"agree": 1, "disagree": 0}}, "HSE06 against r²SCAN": {"on_each_member's_sign": {"agree": 2, "disagree": 0}, "on_each_pair's_order": {"agree": 1, "disagree": 0}, "mean_difference": 0.015, "mean_absolute_difference_as_percent_of_the_mean_size": 4.1, "mean_absolute_difference_in_changes_between_members_as_percent_of_their_mean_size": 1.4}, "PBEsol against r²SCAN": {"on_each_member's_sign": {"agree": 2, "disagree": 0}, "on_each_pair's_order": {"agree": 1, "disagree": 0}, "mean_difference": -0.03, "mean_absolute_difference_as_percent_of_the_mean_size": 8.2, "mean_absolute_difference_in_changes_between_members_as_percent_of_their_mean_size": 2.7}}}, {"quantity": "shift from the substrate's own line, of a surface atom that the species has changed, in eV", "methods_and_checks": ["Plane-wave PAW DFT in VASP 6.6.1, as the difference of total energies with and without a core hole, corrected on a surface for the hole's periodic images. Each functional takes the same structure, which r²SCAN+rVV10 in our DFT code relaxed, mostly from a learned potential's proposal. Each element's binding energies are tied to one measured line, so the functionals' agreement on their size shows little, and it's their changes between members that test them. The runs have a frozen core, and on our test molecules r²SCAN's 2p shifts of Al, Si, P and S were on average 6 to 7% larger than all-electron PySCF's, by up to 0.6 eV, and some metals' were off by as large a share or more. A small shift whose initial- and final-state parts nearly cancel can be off by a larger one. A member with unlike atoms of an element gives the sort that its note names. Unless the quantity names an element, that atom can be of another element from one member to the next, as the one that binds comes first. Outside metals each face has its own zero, its vacuum level, so a change of binding energy between faces includes that of their potentials, and spectra wouldn't show it as it stands. Members can differ in their site and coverage, and their own records have the known errors."], "members": [{"member": "amorphous SiO₂ with 4.1 F per nm²", "note": "1s of surface O bonded to Si, and to Al of the species; its sort is unchecked against measurements", "r²SCAN": -1.43, "HSE06": -1.45, "PBEsol": -1.4}, {"member": "dried amorphous SiO₂, with strained, exposed Si and 1.4 free OH per nm²", "note": "2p3/2 of surface Si bonded to 3 O, and to C of the species; its sort is unchecked against measurements", "r²SCAN": -0.34, "HSE06": -0.33, "PBEsol": -0.29}], "agreement": {"margin": 0.1, "all methods": {"on_each_member's_sign": {"agree": 2, "disagree": 0}, "on_each_pair's_order": {"agree": 1, "disagree": 0}}, "HSE06 against r²SCAN": {"on_each_member's_sign": {"agree": 2, "disagree": 0}, "on_each_pair's_order": {"agree": 1, "disagree": 0}, "mean_difference": -0.005, "mean_absolute_difference_as_percent_of_the_mean_size": 1.7, "mean_absolute_difference_in_changes_between_members_as_percent_of_their_mean_size": 2.8}, "PBEsol against r²SCAN": {"on_each_member's_sign": {"agree": 2, "disagree": 0}, "on_each_pair's_order": {"agree": 1, "disagree": 0}, "mean_difference": 0.04, "mean_absolute_difference_as_percent_of_the_mean_size": 4.5, "mean_absolute_difference_in_changes_between_members_as_percent_of_their_mean_size": 1.8}}}]}